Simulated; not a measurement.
{"material": "amorphous InGaZnO₄", "defect": "interstitial B", "method": "These results are calculated by density functional theory, in the hybrid HSE06 unless a key names another functional. The film is modelled by 6 periodic cells, with no surface, which were chosen from 8 for a low energy and a wide gap. First the learned potential PET-MAD-S 1.6 quenched them from the melt at about 60 K/ps, with springs to keep hot anions from pairing. r²SCAN then aged each by keeping whichever of over 100 local disturbances lowered it, and r²SCAN+rVV10 relaxed it to zero stress. Plain r²SCAN then relaxed its atoms once more. Each site is a random hollow of a cell. The film only relaxes about the defect, and isn't melted or annealed with it, so an impurity that was there during growth may be bonded otherwise. The search can move the defect by a bond or more, and to another place at each charge. Our plane-wave PAW DFT code relaxed each charge at fixed volume and spin, first in r²SCAN (500 eV) from distorted starts and from the neighbouring charges' structures, and then in HSE06 (450 eV) from the best of those, at the k-point (¼, ¼, ¼), with Γ too for the band edges. Spin–orbit coupling and zero-point motion are left out. Charged cells have Kumagai and Oba's correction, and vertical levels that of Gake et al., both in our own code, with the film's dielectric constants from perturbation theory in r²SCAN, at Γ in one to three of its cells.", "known_error": "In our tests, mostly on vacancies, H and main-group guests in oxides and nitrides, a site's thermodynamic level in HSE06 moved by 0.05 eV in VASP at the same structures (root mean square), by 0.2 in a cell four times as large, and by 0.2 with 60% more starts, which moved a mean of six sites by 0.1. Most hardly moved, and a few by 1 eV or more. Those starts moved HSE06's vertical levels by 0.4 eV, and formation energies in both HSE06 and r²SCAN by 0.2, apart from two sites in Si₃N₄. Where we compared them, HSE06's gaps of such cells lay from about 1.5 eV under measured ones (SiO₂ and AlN) to about 1 over (Nb₂O₅), so whether a level near an edge is in a real film's gap isn't settled.", "check_against_measurements": "In HSE06, eleven vertical levels in amorphous oxides were 0.9 eV from measured absorption, photoemission and detrapping energies (root mean square), which misses our bar of 0.6, though an absorption also has the attraction that these leave out. The error in a change was 1.2 eV, against 2.1 for predicting none. HSE06's thermodynamic levels in two silicate glasses failed against redox potentials in melts: under 80% of pairs were in order, and changes were worse than predicting none. A melt compensates each charge and these cells don't, and the errors follow the defect's charge, by about 1 eV for each unit.", "definitions": "A level is the Fermi level at which two relaxed charges are equal in energy, whatever barrier lies between them. A vertical level keeps the atoms of its first charge, and has no attraction between electron and hole. Each method's edges are its own highest filled and lowest empty levels of the same cell with nothing added. They can be tail states, and they and the film's own traps can lie on the miscoordinated atoms that a fast quench leaves. U is the level at which a charge gains an electron less that at which it loses one. It is given only at sites where every carrier is on or beside the defect, and the spin on the B changes in both steps with no bond between anions made or broken, so its mean needn't be the difference of the mean levels. A carrier counts as spread if under about half of it lies in a sphere of 15 atoms' volume. So small a cell can't hold a shallow, hydrogen-like state. A state with no unpaired electron is spin-restricted. Each method has its own state of each charge, which is the lowest that it found, except that one with a spread carrier has to be 0.7 eV lower to count, and one with a carrier trapped elsewhere 0.5 eV. Charges that weren't tried can be lower, as the film itself can trap further carriers. A bond is any contact within 0.45 Å of the covalent radii's sum that no third atom bridges at over 80°. Formation energies have the Fermi level at the method's own valence edge, and exchange atoms with α-rhombohedral B. They leave out what the glass itself gained, where undoing the defect shows a gain. If the B held all the change, its formal valence would be the charge. An atom's spin or share is that in its Voronoi cell.", "charges_tried": ["+3", "+2", "+1"], "site": "5 of 6", "place_angstrom": [5.1, 9.31, 6.26], "the_host_cells_atoms_by_number_of_bonds_in_r2scan": {"Ga": {"4": 8, "5": 6, "6": 1}, "In": {"5": 9, "6": 6}, "O": {"3": 26, "4": 33, "5": 1}, "Zn": {"4": 9, "5": 6}}, "structure_before_relaxing_made_from_the_r2scan_host": {"lattice_angstrom": [[10.6, -0.059, 0.395], [-0.066, 11.175, 0.141], [0.393, 0.138, 10.858]], "positions_angstrom": {"Ga1": [1.38, 1.58, 4.5], "Ga2": [7.53, 7.0, 7.79], "Ga3": [9.62, 3.79, 11.62], "Ga4": [6.83, 8.03, 1.94], "Ga5": [9.24, 5.79, 5.77], "Ga6": [1.79, 3.6, 10.09], "Ga7": [7.7, 9.01, 9.91], "Ga8": [8.9, 9.95, 2.84], "Ga9": [10.63, 9.94, 10.48], "Ga10": [6.16, 10.02, 4.34], "Ga11": [10.18, 0.3, 7.82], "Ga12": [4.55, 5.73, 8.02], "Ga13": [0.6, 0.94, 1.08], "Ga14": [3.79, 7.86, 2.95], "Ga15": [2.96, 10.73, 3.1], "In16": [4.74, 8.88, 8.29], "In17": [4.04, 1.18, 6.01], "In18": [5.61, 6.95, 5.17], "In19": [6.97, 5.19, 2.85], "In20": [2.23, 6.42, 6.03], "In21": [8.05, 1.34, 9.71], "In22": [6.56, 4.03, 5.97], "In23": [4.73, 2.64, 8.94], "In24": [10.04, 5.07, 8.82], "In25": [2.7, 0.05, 8.93], "In26": [8.59, 1.82, 3.44], "In27": [10.65, 8.45, 7.77], "In28": [0.81, 7.82, 3.64], "In29": [9.82, 7.12, 0.9], "In30": [0.23, 4.5, 3.02], "O31": [0.6, 2.84, 11.37], "O32": [8.21, 6.08, 9.19], "O33": [2.21, 4.14, 2.46], "O34": [0.51, 6.43, 2.05], "O35": [2.48, 11.25, 4.87], "O36": [0.88, 3.6, 8.49], "O37": [1.32, 8.24, 10.39], "O38": [10.33, 5.34, 10.89], "O39": [8.12, 6.76, 2.06], "O40": [5.58, 7.15, 3.04], "O41": [2.74, 2.77, 5.14], "O42": [0.54, 1.57, 6.31], "O43": [2.83, 6.67, 3.99], "O44": [5.39, 4.55, 9.18], "O45": [3.86, 10.44, 7.25], "O46": [8.47, 1.33, 7.61], "O47": [1.84, 1.09, 2.49], "O48": [6.68, 8.7, 5.5], "O49": [3.15, 2.37, 10.46], "O50": [8.86, 3.96, 2.55], "O51": [7.97, 11.05, 4.67], "O52": [1.2, -0.35, -0.07], "O53": [6.78, 8.56, 8.34], "O54": [3.13, 1.77, 7.86], "O55": [9.65, 8.81, 4.06], "O56": [5.58, 0.54, 4.77], "O57": [8.51, 3.34, 10.25], "O58": [6.19, 5.92, 7.02], "O59": [2.16, 9.14, 2.52], "O60": [5.65, 2.38, 6.96], "O61": [4.06, 10.01, 10.06], "O62": [4.07, 7.58, 6.56], "O63": [4.29, 9.35, 4.07], "O64": [10.51, 2.56, 4.36], "O65": [3.48, 7.29, 1.2], "O66": [7.12, 10.67, 10.28], "O67": [7.86, 2.65, 5.19], "O68": [10.95, 5.73, 5.14], "O69": [5.98, 4.92, 0.96], "O70": [9.68, 0.44, 2.34], "O71": [9.35, 9.18, 1.2], "O72": [4.34, 11.2, 1.99], "O73": [1.4, 8.38, 5.66], "O74": [4.21, 7.08, 9.25], "O75": [0.95, 6.62, 7.83], "O76": [9.0, 7.33, 6.73], "O77": [7.11, 1.85, 1.99], "O78": [5.32, 4.84, 4.45], "O79": [6.61, 8.07, 11.09], "O80": [1.01, 10.21, 8.31], "O81": [9.51, 10.02, 7.08], "O82": [9.87, 11.61, 9.85], "O83": [7.02, 9.69, 2.68], "O84": [9.47, 8.56, 9.65], "O85": [2.6, 5.19, 10.42], "O86": [4.55, 2.83, 2.53], "O87": [6.02, 1.85, 10.33], "O88": [9.13, 4.42, 7.02], "O89": [7.72, 5.6, 4.8], "O90": [3.25, 4.88, 7.04], "Zn91": [2.38, 8.95, 0.52], "Zn92": [7.26, 0.97, 6.08], "Zn93": [7.14, 4.77, 10.0], "Zn94": [3.66, 4.05, 3.83], "Zn95": [3.07, 9.4, 5.75], "Zn96": [8.57, 9.28, 5.63], "Zn97": [1.99, 3.18, 6.99], "Zn98": [5.28, 6.62, 10.97], "Zn99": [5.12, -0.26, 0.12], "Zn100": [5.55, 1.21, 2.92], "Zn101": [2.28, 5.76, 1.36], "Zn102": [5.82, 2.95, 1.01], "Zn103": [2.97, 2.49, 1.53], "Zn104": [9.54, 2.65, 6.36], "Zn105": [2.14, 6.77, 9.43], "B106": [5.1, 9.31, 6.26]}}, "gap_in_hse06_ev": 2.5, "gap_in_r2scan_ev": 1.34, "levels": [{"charges": "+3/+2", "above_valence_edge_in_hse06_ev": null, "below_conduction_edge_in_hse06_ev": null, "notes_on_hse06": ["Here there is no value, as a carrier is spread over the cell at charge +2."]}, {"charges": "+2/+1", "above_valence_edge_in_hse06_ev": null, "below_conduction_edge_in_hse06_ev": null, "notes_on_hse06": ["Here there is no value, as a carrier is spread over the cell at charge +2 and +1."]}], "states_in_hse06": [{"charge": "+3", "unpaired_electrons": 0, "lowest_of_the_charges_tried_at_fermi_levels": "throughout the gap", "formation_energy_in_r2scan_ev": -6.57, "correction_included_in_hse06_ev": 1.1, "bonds_of_the_added_B": "O at 1.37, O at 1.39, O at 1.39 Å", "other_minima": [{"uncorrected_energy_over_this_in_hse06_ev": 0.07, "unpaired_electrons": 0}], "unpaired_electrons_tried_in_either_method": [0], "starts": {"HSE06": 2, "r²SCAN": 8}, "largest_force_ev_per_angstrom": 0.027, "relaxed_positions_of_atoms_that_moved_over_0.15_angstrom": {"Ga1": [1.39, 1.72, 4.44], "Ga10": [6.41, 10.19, 4.43], "In17": [4.08, 1.12, 5.87], "In18": [5.89, 6.93, 5.07], "In23": [4.83, 2.51, 8.84], "In25": [2.56, 0.34, 9.24], "In27": [10.56, 8.28, 7.85], "O35": [2.33, 11.3, 4.87], "O40": [5.51, 7.29, 3.04], "O45": [4.08, 10.06, 6.68], "O49": [3.08, 2.25, 10.33], "O51": [7.97, 11.17, 4.94], "O52": [1.13, -0.43, 0.08], "O54": [3.27, 1.6, 7.75], "O56": [5.49, 0.55, 4.54], "O61": [4.0, 10.13, 9.96], "O62": [4.18, 7.76, 6.25], "O63": [4.13, 9.27, 4.38], "O72": [4.32, 10.93, 2.02], "O78": [5.4, 4.82, 4.31], "O80": [1.29, 10.26, 8.2], "O81": [9.99, 10.09, 6.9], "O84": [9.42, 8.69, 9.53], "O86": [4.5, 2.76, 2.37], "Zn92": [7.3, 1.12, 6.24], "Zn95": [1.48, 10.22, 6.19], "Zn100": [5.51, 1.14, 2.7], "B106": [4.1, 9.04, 5.73]}}, {"charge": "+2", "unpaired_electrons": 1, "carriers": "some spread over the cell", "bonds_of_the_added_B": "O at 1.37, O at 1.39, O at 1.39 Å", "atoms_with_most_spin": [{"atom": "In22", "spin": 0.03, "from_the_added_atom_angstrom": 5.6, "bonds": "O at 2.03, O at 2.11, O at 2.15, O at 2.22, O at 2.32 Å"}], "other_minima": [{"uncorrected_energy_over_this_in_hse06_ev": 0.07, "unpaired_electrons": 1}], "unpaired_electrons_tried_in_either_method": [1], "starts": {"HSE06": 3, "r²SCAN": 17}, "largest_force_ev_per_angstrom": 0.016, "relaxed_positions_of_atoms_that_moved_over_0.15_angstrom": {"Ga1": [1.39, 1.72, 4.44], "Ga10": [6.42, 10.2, 4.43], "In17": [4.08, 1.12, 5.86], "In18": [5.89, 6.93, 5.07], "In21": [8.13, 1.32, 9.84], "In23": [4.84, 2.5, 8.84], "In25": [2.57, 0.34, 9.24], "In27": [10.56, 8.28, 7.85], "O35": [2.32, 11.3, 4.86], "O40": [5.51, 7.3, 3.04], "O45": [4.05, 10.05, 6.66], "O46": [8.56, 1.35, 7.74], "O49": [3.09, 2.25, 10.34], "O51": [7.97, 11.18, 4.94], "O52": [1.13, -0.43, 0.08], "O54": [3.26, 1.6, 7.74], "O56": [5.47, 0.54, 4.51], "O60": [5.72, 2.28, 6.86], "O61": [4.0, 10.12, 9.97], "O62": [4.17, 7.75, 6.24], "O63": [4.11, 9.26, 4.37], "O72": [4.32, 10.93, 2.01], "O78": [5.4, 4.82, 4.31], "O80": [1.28, 10.28, 8.21], "O81": [9.99, 10.09, 6.9], "O84": [9.43, 8.7, 9.54], "O86": [4.5, 2.76, 2.37], "Zn92": [7.31, 1.11, 6.26], "Zn95": [1.49, 10.21, 6.2], "Zn100": [5.52, 1.13, 2.68], "B106": [4.08, 9.03, 5.71]}}, {"charge": "+1", "unpaired_electrons": 0, "carriers": "some spread over the cell", "bonds_of_the_added_B": "O at 1.36, O at 1.39, O at 1.39 Å", "other_minima": [{"uncorrected_energy_over_this_in_hse06_ev": 0.06, "unpaired_electrons": 0}], "unpaired_electrons_tried_in_either_method": [0, 2], "starts": {"HSE06": 2, "r²SCAN": 28}, "largest_force_ev_per_angstrom": 0.013, "relaxed_positions_of_atoms_that_moved_over_0.15_angstrom": {"Ga10": [6.42, 10.2, 4.43], "In17": [4.08, 1.11, 5.86], "In18": [5.89, 6.92, 5.07], "In21": [8.13, 1.32, 9.84], "In23": [4.84, 2.49, 8.84], "In25": [2.58, 0.33, 9.24], "In27": [10.56, 8.28, 7.85], "O35": [2.31, 11.29, 4.86], "O40": [5.51, 7.31, 3.04], "O45": [4.02, 10.04, 6.65], "O46": [8.57, 1.35, 7.74], "O49": [3.09, 2.25, 10.34], "O51": [7.97, 11.17, 4.95], "O52": [1.14, -0.44, 0.09], "O54": [3.25, 1.59, 7.73], "O56": [5.46, 0.53, 4.49], "O60": [5.72, 2.25, 6.86], "O62": [4.17, 7.74, 6.22], "O63": [4.09, 9.26, 4.36], "O72": [4.31, 10.92, 2.01], "O78": [5.39, 4.82, 4.31], "O80": [1.28, 10.27, 8.22], "O81": [9.99, 10.09, 6.9], "O84": [9.43, 8.7, 9.54], "O86": [4.51, 2.76, 2.37], "Zn92": [7.31, 1.1, 6.27], "Zn95": [1.51, 10.2, 6.21], "Zn100": [5.52, 1.12, 2.66], "B106": [4.07, 9.02, 5.7]}}]}